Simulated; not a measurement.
{"material": "amorphous Si₆₀H₃₁C₉ at 2.313 g/cm³", "family": "covalent amorphous films", "design": {"base": "Si", "second": "H", "second_percent": 31, "third": "C", "third_percent": 9, "fourth": null, "fourth_percent": 0, "packing": 105}, "nominal_atomic_percent": {"C": 9.0, "H": 31.0, "Si": 60.0}, "method": "One cell of this glass, which learned potentials quenched from the melt and DFT then relaxed. One cell's values scatter about the glass's. Springs hindered gas molecules from forming while it was hot, and where there is Si they also hinder any O from bonding to C or H. The density is an input. So fast a quench leaves far more dangling bonds than a real film has, and the composition may really crystallise or unmix. VASP then calculated the cells in r²SCAN+rVV10 at one k-point, without spin. A cell counts as relaxed if no force is over 0.15 eV/Å. A learned potential proposes how the ions follow a strain or a field, and directions in which it slides are pinned. That can leave one cell's modulus a fifth too high. The moduli are Voigt's averages, an upper bound. Neighbours are counted within 0.4 Å of the sum of their covalent radii but not across four-membered rings, and their means are over the atoms other than hydrogen. The mean bond length averages each kind of bond's median, and leaves out bonds to hydrogen. The formation energy is from the elements' crystals and molecules, whose runs had their own cutoff and k-meshes, with no correction. The electrons' responses are plain r²SCAN's. The spectrum is of independent electrons on a finer mesh, with the empty bands raised by HSE06's shift. The index is at 633 nm, from ε∞ in a finite field, with that spectrum's dispersion. A defect's absorption can pull a cell's index below √ε∞.", "check_against_measurements": {"summary": "Against measurements on deposited films, at their measured densities, this method's mean error, and its root-mean-square error in a change, were: Young's modulus 15% high and 31% (9 cases, and 4 with no value); index 31% high and 76% (10 cases, and 7 with no value); dielectric constant κ 4% low and 23% (13 cases, and 1 with no value). Over amorphous materials of all sorts, they were 1% high and 2% for 50 bond lengths, and 1% high and 13% for 53 coordination numbers. The index did no better than predicting no change. No formation energy or thermal conductivity was compared.", "properties": {"Young's modulus": {"bar": "missed, with an error in a change of 31%, against a bar of 22% and 143% for predicting no change", "least_change_taken_as_resolved": "37%"}, "dielectric constant κ": {"bar": "missed, with an error in a change of 23%, against a bar of 15% and 40% for predicting no change", "least_change_taken_as_resolved": "27%"}, "mean bond length": {"bar": "missed, with an error in a change of 2.7% among films, against a bar of 2% and 22% for predicting no change", "least_change_taken_as_resolved": "4%"}, "mean coordination number": {"bar": "missed, with an error in a change of 13% (15% among films), against a bar of 10% and 69% for predicting no change", "least_change_taken_as_resolved": "17%"}}, "failed": {"refractive index": "an error in a change of 76%, against a bar of 3.5% and 18% for predicting no change"}}, "caution": "Some of these results are doubtful; see the notes after them.", "atoms_in_the_cell": {"C": 11, "H": 40, "Si": 77}, "density_g_per_cm3": 2.313, "youngs_modulus_gpa": 94.876, "mean_coordination": 4.034, "mean_bond_length_angstrom": 2.27, "formation_energy_ev_per_atom": 0.206, "pressure_gpa": 7.664, "bulk_modulus_gpa": 81.211, "shear_modulus_gpa": 36.343, "hse06_gap_between_levels_at_gamma_ev": 0.42, "failures": ["It gave no response to a field. Its gap in r²SCAN is under 0.25 eV, which is too narrow for a finite field."], "structure_from_the_learned_potential": {"cubic_cell_side_angstrom": 11.879, "positions_angstrom": {"C": [[9.92, 10.164, 9.939], [1.436, 1.186, 9.474], [1.093, 2.339, 8.568], [1.801, 6.664, 10.639], [2.01, 11.403, 0.265], [1.098, 7.999, 10.741], [0.425, 0.091, 9.35], [1.209, 10.134, 0.221], [1.367, 3.879, 11.441], [1.968, 8.974, 11.497], [1.384, 0.672, 0.991]], "H": [[2.033, 3.223, 2.076], [2.857, 6.871, 10.433], [11.192, 1.919, 10.825], [2.018, 3.593, 10.625], [1.465, 6.061, 9.795], [11.023, 6.272, 11.429], [0.501, 1.039, 0.473], [2.437, 0.802, 9.243], [0.266, 10.29, 11.579], [0.86, 8.39, 9.747], [10.62, 10.758, 10.51], [0.922, 9.846, 1.23], [0.659, 1.968, 7.631], [0.638, 11.125, 9.986], [2.079, 1.497, 1.07], [0.144, 7.927, 11.263], [11.693, 2.799, 1.649], [1.315, 3.08, 0.284], [4.228, 11.147, 10.862], [7.416, 4.383, 5.097], [2.283, 11.697, 11.14], [1.497, 1.542, 10.498], [11.321, 0.467, 9.59], [2.78, 9.317, 10.852], [10.168, 10.272, 8.889], [4.133, 4.376, 10.706], [8.227, 5.438, 3.308], [1.622, 9.814, 8.818], [0.387, 11.599, 8.327], [2.456, 8.431, 0.436], [9.965, 3.366, 0.313], [0.366, 4.015, 11.027], [6.342, 5.393, 10.467], [3.306, 2.151, 11.513], [0.332, 2.986, 9.01], [9.584, 0.923, 8.816], [1.095, 0.409, 2.008], [10.571, 0.039, 0.124], [2.968, 11.186, 0.737], [10.1, 9.126, 10.217]], "Si": [[3.959, 1.793, 6.967], [9.854, 2.5, 10.981], [9.325, 4.184, 9.492], [10.045, 0.354, 1.476], [11.398, 1.775, 4.752], [0.468, 5.774, 2.137], [2.878, 10.02, 8.086], [2.794, 6.332, 5.759], [7.226, 4.191, 10.409], [5.536, 7.166, 4.191], [1.847, 5.514, 0.27], [8.286, 2.783, 2.576], [11.608, 6.044, 7.632], [3.62, 8.004, 7.162], [4.626, 3.736, 3.636], [2.792, 11.682, 6.458], [1.469, 4.85, 6.778], [4.803, 6.559, 8.56], [6.204, 0.036, 5.086], [5.378, 8.764, 5.856], [4.792, 10.228, 1.428], [10.157, 8.956, 1.416], [1.075, 10.251, 3.796], [8.951, 8.052, 7.234], [7.195, 11.773, 7.157], [4.278, 10.662, 5.002], [6.256, 5.436, 7.101], [7.462, 4.156, 0.926], [10.98, 10.621, 2.74], [9.068, 7.144, 9.337], [4.552, 10.948, 9.431], [3.864, 6.047, 1.209], [8.349, 6.215, 1.125], [7.795, 7.466, 11.166], [1.567, 6.813, 3.868], [3.254, 9.863, 3.102], [4.805, 5.318, 5.293], [5.543, 0.96, 8.467], [5.227, 0.628, 1.658], [7.648, 0.755, 1.725], [11.237, 8.334, 6.855], [3.56, 7.543, 3.009], [5.449, 2.182, 5.193], [0.692, 11.764, 5.474], [6.443, 9.698, 9.392], [5.039, 7.948, 0.625], [6.731, 7.396, 2.259], [11.066, 4.567, 3.617], [8.088, 1.002, 11.265], [7.661, 2.939, 4.816], [8.131, 9.466, 0.475], [9.267, 5.966, 4.229], [2.481, 2.98, 3.464], [6.221, 2.05, 10.425], [10.589, 6.775, 1.105], [4.651, 2.306, 0.211], [2.571, 3.33, 8.022], [8.355, 6.014, 6.361], [9.822, 4.49, 7.257], [5.7, 7.755, 10.325], [9.825, 8.128, 3.59], [0.825, 3.638, 4.946], [3.959, 1.074, 3.613], [6.156, 3.414, 8.302], [9.376, 0.563, 7.388], [5.23, 4.205, 1.47], [0.045, 8.309, 4.619], [4.212, 4.4, 9.214], [10.845, 5.881, 9.818], [9.599, 2.454, 6.073], [8.228, 10.725, 10.475], [7.108, 9.457, 7.217], [9.597, 10.242, 4.581], [10.805, 10.72, 6.547], [6.819, 9.661, 2.346], [7.797, 11.262, 3.634], [10.629, 2.374, 2.596]]}}, "structure_relaxed_by_dft": {"cubic_cell_side_angstrom": 11.879, "positions_angstrom": {"C": [[9.941, 10.243, 9.952], [1.504, 1.138, 9.492], [1.123, 2.285, 8.594], [1.83, 6.674, 10.615], [1.988, 11.403, 0.274], [1.11, 8.001, 10.741], [0.483, 0.051, 9.375], [1.192, 10.128, 0.229], [1.331, 3.891, 11.42], [1.965, 8.962, 11.531], [1.322, 0.689, 0.941]], "H": [[2.003, 3.541, 2.011], [2.889, 6.886, 10.396], [11.117, 1.86, 10.776], [1.956, 3.597, 10.58], [1.484, 6.072, 9.768], [11.017, 6.138, 11.545], [0.447, 1.024, 0.383], [2.508, 0.764, 9.238], [0.253, 10.271, 11.566], [0.874, 8.42, 9.755], [10.604, 10.873, 10.539], [0.89, 9.853, 1.241], [0.697, 1.909, 7.648], [0.68, 11.068, 9.999], [2.013, 1.524, 1.027], [0.147, 7.899, 11.25], [11.554, 2.544, 1.625], [1.257, 3.081, 0.254], [4.242, 11.06, 10.869], [7.318, 4.277, 5.164], [2.314, 11.667, 11.152], [1.576, 1.504, 10.515], [11.387, 0.456, 9.618], [2.794, 9.303, 10.898], [10.22, 10.327, 8.904], [4.144, 4.422, 10.629], [8.14, 5.361, 3.387], [1.597, 9.76, 8.791], [0.433, 11.575, 8.342], [2.432, 8.414, 0.482], [9.979, 3.372, 0.279], [0.324, 4.081, 11.029], [6.356, 5.368, 10.476], [3.242, 2.305, 11.608], [0.345, 2.913, 9.043], [9.623, 0.919, 8.845], [0.998, 0.448, 1.958], [10.572, 0.074, 0.127], [2.915, 11.199, 0.812], [10.144, 9.214, 10.276]], "Si": [[3.965, 1.774, 6.946], [9.807, 2.514, 10.947], [9.301, 4.222, 9.475], [9.906, 0.208, 1.452], [11.402, 1.781, 4.792], [0.516, 5.809, 2.12], [2.86, 9.997, 8.079], [2.821, 6.3, 5.807], [7.234, 4.165, 10.464], [5.564, 7.19, 4.191], [1.882, 5.519, 0.241], [8.207, 2.701, 2.606], [11.609, 5.971, 7.669], [3.645, 8.022, 7.135], [4.579, 3.822, 3.673], [2.795, 11.68, 6.457], [1.482, 4.805, 6.774], [4.835, 6.592, 8.518], [6.198, 11.871, 5.154], [5.413, 8.81, 5.828], [4.807, 10.212, 1.411], [10.137, 8.987, 1.453], [1.11, 10.233, 3.803], [9.069, 8.097, 7.204], [7.207, 11.777, 7.209], [4.246, 10.656, 4.969], [6.358, 5.512, 7.114], [7.502, 4.165, 0.979], [11.021, 10.637, 2.779], [9.248, 7.301, 9.35], [4.54, 10.909, 9.419], [3.889, 6.112, 1.212], [8.388, 6.246, 1.117], [7.882, 7.501, 11.147], [1.558, 6.77, 3.934], [3.273, 9.797, 3.081], [4.862, 5.357, 5.335], [5.514, 0.942, 8.476], [5.163, 0.644, 1.648], [7.561, 0.723, 1.686], [11.398, 8.382, 6.964], [3.536, 7.487, 3.08], [5.287, 2.077, 5.048], [0.7, 11.769, 5.469], [6.45, 9.682, 9.357], [5.091, 7.967, 0.549], [6.737, 7.416, 2.229], [11.066, 4.56, 3.536], [7.98, 1.051, 11.227], [7.562, 2.832, 4.864], [8.13, 9.533, 0.463], [9.254, 5.929, 4.191], [2.455, 3.048, 3.336], [6.118, 2.101, 10.381], [10.635, 6.823, 1.118], [4.619, 2.379, 0.242], [2.581, 3.299, 8.029], [8.444, 6.051, 6.359], [9.825, 4.424, 7.236], [5.796, 7.724, 10.287], [9.864, 8.118, 3.641], [0.83, 3.664, 4.892], [3.748, 1.037, 3.526], [6.236, 3.433, 8.148], [9.396, 0.545, 7.425], [5.248, 4.253, 1.51], [0.062, 8.298, 4.683], [4.259, 4.407, 9.138], [10.871, 5.878, 9.834], [9.553, 2.404, 6.066], [8.213, 10.777, 10.434], [7.167, 9.451, 7.192], [9.587, 10.247, 4.582], [10.807, 10.732, 6.543], [6.834, 9.688, 2.361], [7.789, 11.3, 3.672], [10.54, 2.337, 2.694]]}}, "notes_on_the_results": {"known_limit": "A later test found that the cells of amorphous Si₆₀H₃₁C₉ at 2.313 g/cm³ (a packing of 105) have partly unmixed. On average, Si is 94% of the atoms in a cell's richer half and 39% in the other, where a random mix would give about 67% and 53%. The means over the cells may therefore depend on their size, and needn't be a uniform film's. "}, "run_times": ["melt and quenches on learned NEPs in LAMMPS, and an anneal on PET-MAD-S 1.6, 6 runs (128 to 130 atoms): 6,577 to 6,956 s each on 4 vCPUs (AMD EPYC).", "r²SCAN+rVV10 relaxation in VASP, 6 runs (128 to 130 atoms): 428 to 1,725 s each on 16 vCPUs (AMD EPYC, Intel Xeon).", "r²SCAN response to a field in VASP, 2 runs (129 to 130 atoms): 2,875 to 3,075 s each on 16 vCPUs (AMD EPYC).", "r²SCAN+rVV10 force constants in VASP, 2 runs (129 to 130 atoms): 838 to 1,275 s each on 16 vCPUs (AMD EPYC).", "r²SCAN+rVV10 elastic constants in VASP, 6 runs (128 to 130 atoms): 1,394 to 1,914 s each on 16 vCPUs (AMD EPYC, Intel Xeon).", "HSE06 levels in VASP, 4 runs (128 to 130 atoms): 100 to 210 s each on 16 vCPUs (AMD EPYC, Intel Xeon).", "r²SCAN optical spectrum in VASP, 4 runs (128 to 130 atoms): 522 to 1,181 s each on 16 vCPUs (AMD EPYC, Intel Xeon).", "r²SCAN response to a field in VASP, with no result, 2 runs: 70 to 91 s each on 16 vCPUs (AMD EPYC, Intel Xeon)."]}